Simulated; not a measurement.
{"formula": "Tl2(SeH)I", "space_group": "P2_1/m", "property": "Bader charges", "method": {"name": "r²SCAN+rVV10, with Bader's analysis of the density", "program": "our DFT code", "known_error": "In our tests on over 100 crystals, our DFT code's and VASP's mean charges of an element differed by 0.01 e in the median, and by about 0.3 e at most, in perchlorates, where our DFT code's match a calculation with all the electrons."}, "notes": ["A Bader charge is not an oxidation state: in a salt it's usually smaller, and in an alloy it also counts how the atoms share the space.", "Our own script averages the atoms' charges, and gives any maximum of the density on a bond between two like atoms of a non-metal or metalloid to those atoms.", "The values leave out spin–orbit coupling.", "The remaining notes are on the crystal's structure and ground state.", "Without spin–orbit coupling, the gap in r²SCAN+rVV10 of a halide of Tl or Pb is typically about 10% too narrow.", "With spin–orbit coupling a gap in r²SCAN+rVV10 is usually too narrow, so it needn't be nearer the real one than the gap without."], "structure": {"cell": {"a": 6.687, "b": 4.85, "c": 9.454, "beta": 108.09}, "sites": [["Tl", "2e", 0.2109, 0.25, 0.0595], ["Tl", "2e", 0.2252, 0.25, 0.4993], ["H", "2e", 0.9355, 0.25, 0.7079], ["Se", "2e", 0.7127, 0.25, 0.7028], ["I", "2e", 0.7289, 0.25, 0.2008]], "relaxed_in": "r²SCAN+rVV10", "starting_structure": "a calculated one from the Alexandria database"}, "values": {"mean_charges_e": {"Tl": 0.56, "H": -0.1, "Se": -0.43, "I": -0.59}, "mean_basin_volumes_Å3": {"Tl": 30.6, "H": 6.7, "Se": 31.9, "I": 45.9}}, "ground_state": {"method": "r²SCAN+rVV10", "program": "our DFT code", "energy_above_hull_meV_per_atom": 14, "magnetic_order": "none"}, "run_times": {"this_property": ["Our DFT code, r²SCAN+rVV10 single point with Bader charges (10 atoms, 120 k-points): 40 s on 4 vCPUs (Intel Xeon)."]}}